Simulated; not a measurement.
{"step": "HCOOH* → HCO* + OH*", "covered_by": "chd*, 2 in the cell, or 1.3 a nm²", "abbreviations": {"chd": "1,3-cyclohexadiene, C6H8"}, "face": "Ru(0001)", "about": "Part of a network of reactions for the thermal atomic layer deposition of Ru on itself. The slab was cut from the crystal at rev-vdW-DF2's lattice (a = 2.711, c = 4.276 Å), and is 6.4 Å thick, with its lowest 50% of atoms held. In rev-vdW-DF2's tests of this slab with Cl, CO and an adatom, a finer k-mesh than the energies' moved an energy of adsorption by up to 0.01 eV (0.5%), a wider cell (where the site was the same) by 0.01 eV (0.6%), and more held layers by 0.07 eV (3.3%), where the percentages are of those energies' mean size.", "method": "Plane-wave PAW DFT in our DFT code. rev-vdW-DF2 made the structures and vibrations, from starts that learned potentials proposed, and r²SCAN+rVV10, optB88-vdW and RPBE are single points on those structures. optB88-vdW is close kin to rev-vdW-DF2, so their agreement shows little. RPBE has no dispersion, so it binds large fragments too weakly, to the slab and to each other. A star marks what is adsorbed. Energies are electronic, with no zero-point energy unless they say so. PET-MAD ran with D3 dispersion. The slab is Ru100, with its lowest 50 atoms held, in a cell of 1.59 nm² by 22.5 Å, with a dipole correction. Its k-mesh is 2×2 shifted for structures and 3×3 shifted for energies, which are extrapolated from a Gaussian smearing of 0.2 eV. Each energy had a search for lower electronic states. rev-vdW-DF2's also tested for a magnet, and the other methods have spin only where it found one. In a bond or a structure the slab's atoms are marked (s) and the layer's (l), and z is from the slab's highest atom under the layer alone. Atoms count as bonded within 1.22 times the sum of their covalent radii plus 0.1 Å, and hollows of different stacking aren't told apart. Wavenumbers are with the slab held still, so by the reduced mass the stretch of a bond to one of its atoms is too low, by up to about half where that atom is much the lighter. The layer is held still too, so the stretch of a heavy atom's bond to one of its light atoms can be several times too low. The layer's copies are spectators, and whatever the equation names is added to them. Every structure has that same count, which stay whole on the slab but are arranged anew, and its energy is taken against the layer alone, as its own search arranged it, which needn't be the lowest way. What is added can squeeze the spectators into the rest of a small cell, which can cost more than on a wide face at this coverage. Only a metal atom that is added, bare or in a complex, may bond to spectators, and not if one of its ligands is their like. Any other bond to one counts as another species, and so as another step. Whether such a layer would form, or last at a process's temperature, isn't tested here. Each reactant and product is at its lowest found, in a cell of its own with the whole layer.", "the_layer_alone_in_rev-vdW-DF2": {"copies_by_their_bonds": {"C to 1 Ru (×3); C to 2 Ru; H to 1 Ru": 2}}, "search": "The learned potential PET-MAD began 18 scans and 40 guesses with the bonds half made, tried tops in 64 further arrangements of the spectators, and refined the lowest. DFT tried 3 of its lowest paths, and a lower one may exist. Moves between sites, of the spectators too, are taken to be faster than the step.", "known_errors": ["Against 15 barriers of small molecules on Ru, Rh, Ir and NiAl, derived from measurements (three are those of functionals that match molecular beams, one of them RPBE), the mean absolute error was 0.41 eV (46% of the mean size) in rev-vdW-DF2, 0.50 (55%) in r²SCAN+rVV10, 0.35 (39%) in optB88-vdW and 0.16 (18%) in RPBE. On average rev-vdW-DF2 put the 7 from the gas 0.56 eV (77%) too low, the 5 splittings on the surface 0.29 eV (31%) too low and the 3 recombinations 0.28 eV (22%) too high. In rev-vdW-DF2, 29 differences between them of over 0.2 eV (0.87 on average) were 58% off, and 86% had the right sign. So rev-vdW-DF2 missed our pass mark (0.2 eV and 25%, with differences under 50% off and 85% right in sign). RPBE met it. Trends between faces are barely tested. No measured case had a halogen, a precursor or a large ligand, or was on Mo or a silicide.", "That check is of clean faces. Among spectators only two values were checked, water's binding among O on Ru and CO's barrier to burning among O on Rh (with 0.44 of a layer, against the measured 0.5), and the mean absolute error was 0.18 eV (20% of the mean size) in rev-vdW-DF2, 0.33 (37%) in r²SCAN+rVV10, 0.18 (21%) in optB88-vdW and 0.27 (30%) in RPBE. These are too few for a pass.", "A lower arrangement may exist. A fragment that is no step's reactant has seldom had such a start.", "Of 161 random states and tops on covered faces, a search twice as long from another seed found one lower by over 0.1 eV for 29 (18%), by 1.12 eV at most, and only a higher one for 25. It found one for 1 of the 2 that had none.", "In 14 random cases with no spin in the narrower cells, VASP's r²SCAN+rVV10 gave the saddles' heights over their two ends within 0.008 eV of this program's on average (1.0% of their mean size), and 0.04 eV at worst."], "outcome": "The top is a saddle that was converged on DFT's forces, with a negative curvature along its mode. DFT relaxations from its two sides gave the structures before and after it. Those could stop at 0.05 eV/Å, so either may be a shelf and no true minimum.", "top_above_the_reactants_eV": {"covered": {"rev-vdW-DF2": 0.16, "r²SCAN+rVV10": 0.16, "optB88-vdW": 0.15, "RPBE": 0.5, "range": "0.35 eV, 144% of their mean size (0.01 eV without RPBE)"}, "clean": {"rev-vdW-DF2": 0.26, "r²SCAN+rVV10": 0.23, "optB88-vdW": 0.25, "RPBE": 0.57}}, "top_above_the_free_molecule_eV": {"covered": {"rev-vdW-DF2": -0.61, "r²SCAN+rVV10": -0.79, "optB88-vdW": -0.68, "RPBE": 0.49, "range": "1.28 eV, 199% of their mean size (0.18 eV without RPBE)", "signs": "differ, but only by RPBE's"}, "clean": {"rev-vdW-DF2": -0.58, "r²SCAN+rVV10": -0.79, "optB88-vdW": -0.61, "RPBE": 0.38}}, "top_above_the_products_eV": {"covered": {"rev-vdW-DF2": 0.73, "r²SCAN+rVV10": 0.86, "optB88-vdW": 0.69, "RPBE": 0.72, "range": "0.17 eV, 23% of their mean size (0.17 eV without RPBE)"}, "clean": {"rev-vdW-DF2": 0.77, "r²SCAN+rVV10": 0.88, "optB88-vdW": 0.71, "RPBE": 0.62}}, "reaction_energy_eV": {"covered": {"rev-vdW-DF2": -0.57, "r²SCAN+rVV10": -0.69, "optB88-vdW": -0.55, "RPBE": -0.22, "range": "0.47 eV, 93% of their mean size (0.14 eV without RPBE)", "signs": "agree"}, "clean": {"rev-vdW-DF2": -0.51, "r²SCAN+rVV10": -0.65, "optB88-vdW": -0.46, "RPBE": -0.05}}, "rise_of_the_top_from_the_clean_face_eV": {"rev-vdW-DF2": -0.04, "r²SCAN+rVV10": 0.0, "optB88-vdW": -0.08, "RPBE": 0.11, "range": "0.19 eV, of values near zero (0.08 eV without RPBE)", "signs": "differ, but only by RPBE's"}, "rates": {"about": "By transition-state theory, at kT/h over the highest in free energy of the top and the two sides, with no tunnelling, diffusion or count of equivalent paths. Where two fragments meet, a constant is per site, and is to be multiplied by both coverages. The adsorbate's atoms vibrate harmonically on a rigid slab, with imaginary modes and those under 50 cm⁻¹ raised to that, which understates the entropy of what is loosely bound. They leave out the layer's own vibrations and the entropy of its arrangements.", "°C": [200, 300, 400], "forward": {"rev-vdW-DF2_zero_point_change_to_the_top_eV": -0.05, "rev-vdW-DF2_prefactor_over_the_top_at_300_°C_per_s": "9.5e+11", "log10_rate_constant_per_s": {"rev-vdW-DF2": [10.7, 11.0, 11.2], "r²SCAN+rVV10": [10.7, 10.9, 11.1], "optB88-vdW": [10.9, 11.1, 11.3], "RPBE": [7.1, 8.0, 8.6], "range": [3.8, 3.1, 2.7], "range_without_RPBE": [0.2, 0.2, 0.2]}}, "backward": {"rev-vdW-DF2_zero_point_change_to_the_top_eV": 0.03, "rev-vdW-DF2_prefactor_over_the_top_at_300_°C_per_s": "1.3e+12", "log10_rate_constant_per_s": {"rev-vdW-DF2": [4.1, 5.5, 6.5], "r²SCAN+rVV10": [2.7, 4.4, 5.5], "optB88-vdW": [4.5, 5.8, 6.7], "RPBE": [4.2, 5.6, 6.5], "range": [1.8, 1.4, 1.2], "range_without_RPBE": [1.8, 1.4, 1.2]}}, "from_the_gas": {"about": "Of an ideal gas that is trapped at every collision, and then either leaves or takes this step, on 15 sites a nm². It assumes a free way to where the path begins, which may be a ready hole in the layer, so the real chance may be orders of magnitude lower.", "collisions_per_site_and_s_at_10_Pa": [12000.0, 11000.0, 10000.0], "log10_chance_per_collision_if_the_way_in_is_free": {"rev-vdW-DF2": [0.0, -0.1, -0.2], "r²SCAN+rVV10": [0.0, 0.0, 0.0], "optB88-vdW": [0.0, 0.0, -0.1], "RPBE": [-9.7, -8.8, -8.1], "range": [9.7, 8.8, 8.1], "range_without_RPBE": [0.0, 0.1, 0.2]}}}, "in_rev-vdW-DF2": {"apart": {"HCOOH*": "O to 1 Ru", "HCO*": "C to 1 Ru; O to 1 Ru", "OH*": "O to 2 Ru"}, "along_the_path": {"before": {"eV_against_the_top_on_the_structures_mesh": -0.14, "parting_C2–O4_Å": 1.52, "bonded": "O to 1 Ru (×2); C to 1 Ru"}, "top": {"eV_against_the_top_on_the_structures_mesh": 0.0, "parting_C2–O4_Å": 1.94, "bonded": "O to 1 Ru (×2); C to 1 Ru"}, "after": {"eV_against_the_top_on_the_structures_mesh": -0.52, "parting_C2–O4_Å": 3.65, "bonded": "O to 1 Ru; C to 1 Ru; O to 2 Ru"}}, "at_the_top": {"bonds_to_the_slab_Å": {"O1–Ru(s)": [2.11], "C2–Ru(s)": [2.08], "O4–Ru(s)": [2.09]}, "own_bonds_Å": {"O1–C2": 1.29, "C2–H3": 1.11, "O4–H5": 0.98}, "bader_charge_e": -0.8, "bader_charges_e": {"O1": -1.09, "C2": 0.68, "H3": 0.06, "O4": -0.98, "H5": 0.53}, "work_function_eV": {"the_layer_alone": 4.05, "with_it": 4.1}, "wavenumbers_cm-1": "276i 136 150 204 363 378 402 499 665 742 922 1177 1250 2896 3588", "to_the_nearest_spectators_Å": ["O4–H(l) 2.40", "O1–H(l) 2.72"], "structure_Å": "O1 0.00 0.00 1.92; C2 0.31 -1.25 1.83; H3 0.67 -1.74 2.76; O4 -1.45 -2.07 1.97; H5 -1.93 -1.33 2.39; Ru(s) -0.39 0.42 -0.11; Ru(s) 0.93 -1.94 -0.03; Ru(s) -1.78 -1.97 -0.10; H(l) -2.98 -3.88 1.68; H(l) -2.34 1.35 2.22"}}, "notes": ["Some of the clean face's values are from a cell of another width."], "doubts": ["The barrier to getting through the layer from the gas has no estimate here, and may be what limits this step.", "Some of these results are doubtful; see the notes after them."], "notes_on_the_results": {"doubts": ["In rev-vdW-DF2 2 of 4 starts of HCO* didn't stay as they were. The lowest of those became CO* + H*, 1.14 eV below the given state, which may be short-lived.", "In rev-vdW-DF2 2 of 5 starts of HCO* on the clean face didn't stay as they were. The lowest of those became CO* + H*, 1.00 eV below the given state, which may be short-lived."]}, "run_times": ["a search for a fragment's layers with the learned potential PET-MAD (226 atoms): 4,389 s on 16 vCPUs (AMD EPYC).", "anneals by molecular dynamics, and relaxations with a learned potential, and not DFT (128 atoms): 90 s on one shared H100.", "relaxations with a learned potential, and not DFT (128 atoms): 2 s on one shared H100.", "rev-vdW-DF2 relaxation of a slab in our DFT code, 5 runs (128 atoms): 242 to 510 s each on 16 vCPUs (AMD EPYC).", "rev-vdW-DF2 single point on a slab in our DFT code, with a search for lower electronic states, 4 runs (128 to 133 atoms): 69 to 1,173 s each on 16 vCPUs (AMD EPYC).", "a search for a fragment's poses with the learned potential PET-MAD (105 atoms): 618 s on 16 vCPUs (AMD EPYC).", "a search for a step's saddles with the learned potential PET-MAD, 2 runs (105 to 133 atoms): 989 to 1,603 s each on 16 vCPUs (AMD EPYC).", "a search for a fragment's poses among spectators with the learned potential PET-MAD (133 atoms): 515 s on 16 vCPUs (Intel Xeon).", "rev-vdW-DF2 search for a saddle and its ends in our DFT code, with the learned potential PET-MAD choosing the steps (133 atoms): 1,474 s on 16 vCPUs (AMD EPYC).", "r²SCAN+rVV10 single point on a slab in our DFT code, with a search for lower electronic states, 2 runs (128 to 133 atoms): 467 to 663 s each on 16 vCPUs (Intel Xeon).", "optB88-vdW single point on a slab in our DFT code, with a search for lower electronic states, 2 runs (128 to 133 atoms): 107 to 278 s each on 16 vCPUs (AMD EPYC, Intel Xeon).", "RPBE single point on a slab in our DFT code, with a search for lower electronic states, 2 runs (128 to 133 atoms): 175 to 179 s each on 16 vCPUs (Intel Xeon).", "rev-vdW-DF2 force constants of an adsorbate by finite differences in our DFT code (133 atoms): 3,300 s on 16 vCPUs (Intel Xeon)."]}